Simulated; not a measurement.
{"formula": "SrIr5Zn7", "space_group": "Imm2", "property": "Bader charges", "method": {"name": "r²SCAN, with Bader's analysis of the density", "program": "our DFT code", "known_error": "In our tests on over 100 crystals, our DFT code's and VASP's mean charges of an element differed by 0.01 e in the median, and by about 0.3 e at most, in perchlorates, where our DFT code's match a calculation with all the electrons."}, "notes": ["Sites are numbered by element in the order of the structure's list, and are given only where an element's atoms differ by 0.05 e or more.", "A Bader charge is not an oxidation state: in a salt it's usually smaller, and in an alloy it also counts how the atoms share the space.", "Our own script averages the atoms' charges, and gives any maximum of the density on a bond between two like atoms of a non-metal or metalloid to those atoms.", "Electrons between the atoms, as in an electride, count as an atom's unless the density has a maximum there.", "The values leave out spin–orbit coupling."], "structure": {"cell": {"a": 5.488, "b": 8.826, "c": 8.549}, "sites": [["Sr", "2a", 0, 0, 0], ["Ir", "2b", 0, 0.5, 0.2585], ["Ir", "8e", 0.244, 0.2535, 0.7545], ["Zn", "2a", 0, 0, 0.3405], ["Zn", "2a", 0, 0, 0.6598], ["Zn", "2b", 0, 0.5, 0.7353], ["Zn", "4d", 0, 0.2805, 0.5005], ["Zn", "4d", 0, 0.3404, 0.0066]], "relaxed_in": "r²SCAN", "starting_structure": "a calculated one from the Alexandria database"}, "values": {"mean_charges_e": {"Sr": 1.39, "Ir": -0.82, "Zn": 0.39}, "charges_of_unlike_sites_e": {"Ir1": -0.62, "Ir2": -0.87, "Zn1": 0.34, "Zn2": 0.41, "Zn3": 0.31, "Zn4": 0.39, "Zn5": 0.43}, "mean_basin_volumes_Å3": {"Sr": 16.3, "Ir": 20.0, "Zn": 13.0}}, "ground_state": {"method": "r²SCAN", "program": "our DFT code", "energy_above_hull_meV_per_atom": 45, "magnetic_order": "none"}, "notes_on_the_results": {"notes": ["The remaining notes are on the crystal's structure and ground state.", "Spin–orbit coupling takes the ground state's density of states at the Fermi level from 0.46 to 0.57 per eV per atom."]}, "run_times": {"this_property": ["Our DFT code, r²SCAN single point with Bader charges (13 atoms, 500 k-points): 38 s on 16 vCPUs (AMD EPYC)."]}}